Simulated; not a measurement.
{"material": "Au3In", "structure_type": "space group Pmmn", "space_group": "Pmmn (59)", "method": "Plane-wave PAW DFT, on a perfect, fully ordered crystal. r²SCAN, PBEsol and RPBE each relaxed it at 0 K within its space group, and searched its primitive cell for a lower electronic or magnetic state. Each keeps its own lattice. The main method is r²SCAN, whose lattice and moments any further method takes, with no such search. Spin–orbit coupling is left out unless it's named. Each film or square line is a flawless single crystal at 295 K, with the bulk's bands, and with walls that are assumed to scatter every electron diffusely. Grain boundaries, liners, surface states and confinement are left out, so the narrowest widths only show that model's limit. It's solved in the relaxation-time approximation, in which each state takes the transport time of the nearest patch of the Fermi surface in the bulk's full Boltzmann solution for scattering by phonons. A mean is over 192 evenly spread orientations, as for long grains in series.", "lab_check": "This model passed its lab check on elemental metals' films. With diffuse faces the main method differed from 16 measured rises in resistivity of thin single-crystal films, of 6 elemental metals and nearly all from one laboratory, by 39% on average (12 too low), where our limit for passing is 50%, and gave about half of the one magnet's. It differed from 12 less certain values by a factor of 1.5 on average. An earlier study of this model missed a stricter limit on more films. Lines are unchecked. No compound has a firm check.", "conventional_cell_by_method": {"r²SCAN": {"a_A": 4.7311, "b_A": 5.9884, "c_A": 5.192}, "PBEsol": {"a_A": 4.7198, "b_A": 5.8796, "c_A": 5.1584}, "RPBE": {"a_A": 4.8147, "b_A": 6.1138, "c_A": 5.3165}}, "primitive_cell_in_r²SCAN": {"vectors_A": [[4.7311, 0.0, 0.0], [0.0, 5.9884, 0.0], [0.0, 0.0, 5.192]], "fractional_sites": [["Au", 0.0, 0.0, 0.1612], ["Au", 0.5, 0.5, 0.8388], ["Au", 0.0, 0.7516, 0.6652], ["Au", 0.0, 0.2484, 0.6652], ["Au", 0.5, 0.2516, 0.3348], ["Au", 0.5, 0.7484, 0.3348], ["In", 0.0, 0.5, 0.1702], ["In", 0.5, 0.0, 0.8298]]}, "largest_difference_from_a_fuller_solution_on_the_Cartesian_axes_at_5_to_20_nm_percent": {"r²SCAN": 1.2, "PBEsol": 1.2, "RPBE": 1.1, "r²SCAN with spin–orbit coupling": 1.0}, "widths_nm": [2, 3, 4, 5, 7, 10, 15, 20, 30, 50], "mean_resistivity_uohm_cm": {"r²SCAN": {"bulk": 11.3, "film": [32.3, 25.9, 22.5, 20.4, 17.9, 15.9, 14.3, 13.5, 12.7, 12.1], "line": [57.7, 42.4, 34.6, 29.9, 24.5, 20.4, 17.2, 15.6, 14.1, 12.9]}, "PBEsol": {"bulk": 9.42, "film": [30.0, 23.8, 20.5, 18.5, 16.0, 14.1, 12.5, 11.7, 10.9, 10.3], "line": [55.7, 40.5, 32.8, 28.2, 22.8, 18.7, 15.5, 13.9, 12.3, 11.1]}, "RPBE": {"bulk": 13.8, "film": [36.0, 29.2, 25.6, 23.3, 20.6, 18.5, 16.9, 16.0, 15.2, 14.6], "line": [62.3, 46.2, 38.1, 33.1, 27.5, 23.2, 19.9, 18.2, 16.7, 15.4]}, "r²SCAN with spin–orbit coupling": {"bulk": 14.4, "film": [37.0, 30.1, 26.4, 24.1, 21.4, 19.2, 17.5, 16.7, 15.9, 15.3], "line": [63.3, 47.1, 39.0, 34.0, 28.3, 24.0, 20.6, 18.9, 17.3, 16.1]}}, "least_and_most_of_the_orientations_tried_in_r²SCAN_uohm_cm": {"film": {"5 nm": [16.0, 24.4], "10 nm": [13.0, 18.4], "20 nm": [11.0, 15.4]}, "line": {"5 nm": [24.0, 35.2], "10 nm": [16.9, 23.5], "20 nm": [13.0, 17.8]}}, "by_top_face_in_r²SCAN_uohm_cm": {"(001), with the current along [100]": {"film": {"5 nm": 16.6, "10 nm": 13.0, "20 nm": 11.0}, "line": {"5 nm": 26.6, "10 nm": 17.4, "20 nm": 13.0}}, "(001), with the current at right angles to [100]": {"film": {"5 nm": 19.2, "10 nm": 15.9, "20 nm": 13.9}, "line": {"5 nm": 29.4, "10 nm": 20.7, "20 nm": 16.3}}, "(100), with the current along [001]": {"film": {"5 nm": 22.5, "10 nm": 18.0, "20 nm": 15.4}, "line": {"5 nm": 31.9, "10 nm": 22.8, "20 nm": 17.7}}, "(100), with the current at right angles to [001]": {"film": {"5 nm": 20.1, "10 nm": 16.5, "20 nm": 14.3}, "line": {"5 nm": 29.4, "10 nm": 20.8, "20 nm": 16.3}}, "(010), with the current along [100]": {"film": {"5 nm": 18.4, "10 nm": 13.5, "20 nm": 11.2}, "line": {"5 nm": 26.7, "10 nm": 17.5, "20 nm": 13.0}}, "(010), with the current at right angles to [100]": {"film": {"5 nm": 23.1, "10 nm": 17.9, "20 nm": 15.1}, "line": {"5 nm": 31.9, "10 nm": 22.8, "20 nm": 17.7}}, "(110), with the current along [001]": {"film": {"5 nm": 22.5, "10 nm": 17.9, "20 nm": 15.3}, "line": {"5 nm": 31.8, "10 nm": 22.7, "20 nm": 17.6}}, "(110), with the current at right angles to [001]": {"film": {"5 nm": 21.1, "10 nm": 15.8, "20 nm": 13.2}, "line": {"5 nm": 28.0, "10 nm": 19.3, "20 nm": 15.0}}, "(101), with the current along [010]": {"film": {"5 nm": 21.9, "10 nm": 17.0, "20 nm": 14.4}, "line": {"5 nm": 29.9, "10 nm": 21.1, "20 nm": 16.5}}, "(101), with the current at right angles to [010]": {"film": {"5 nm": 21.1, "10 nm": 16.0, "20 nm": 13.4}, "line": {"5 nm": 31.0, "10 nm": 20.6, "20 nm": 15.6}}, "(011), with the current along [100]": {"film": {"5 nm": 17.5, "10 nm": 13.3, "20 nm": 11.1}, "line": {"5 nm": 26.6, "10 nm": 17.4, "20 nm": 13.0}}, "(011), with the current at right angles to [100]": {"film": {"5 nm": 21.6, "10 nm": 16.9, "20 nm": 14.5}, "line": {"5 nm": 30.8, "10 nm": 21.7, "20 nm": 16.9}}, "(111), with the current along [10-1]": {"film": {"5 nm": 20.1, "10 nm": 15.6, "20 nm": 13.3}, "line": {"5 nm": 31.0, "10 nm": 20.6, "20 nm": 15.5}}, "(111), with the current at right angles to [10-1]": {"film": {"5 nm": 20.8, "10 nm": 16.3, "20 nm": 13.9}, "line": {"5 nm": 31.7, "10 nm": 21.3, "20 nm": 16.2}}}, "mean_resistivity_of_a_10_nm_line": {"range_across_methods_as_percent_of_their_mean": 24.0, "over_copper's_in_the_same_functional": {"r²SCAN": 2.51, "PBEsol": 2.33, "RPBE": 2.67, "r²SCAN with spin–orbit coupling": 2.95}}, "mean_resistivity_of_a_5_nm_line": {"range_across_methods_as_percent_of_their_mean": 19.0, "over_copper's_in_the_same_functional": {"r²SCAN": 2.06, "PBEsol": 1.96, "RPBE": 2.15, "r²SCAN with spin–orbit coupling": 2.34}}, "run_times": ["r²SCAN relaxation of the crystal, with a search for lower electronic states, in the DFT code (8 atoms): 128 s on 32 vCPUs (AMD EPYC).", "PBEsol relaxation of the crystal, with a search for lower electronic states, in the DFT code (8 atoms): 122 s on 32 vCPUs (AMD EPYC).", "RPBE relaxation of the crystal, with a search for lower electronic states, in the DFT code (8 atoms): 169 s on 32 vCPUs (Intel Xeon).", "r²SCAN phonons and phonon-limited resistivity, in the DFT code (8 atoms): 2,395 s on 32 vCPUs (AMD EPYC 9755).", "PBEsol phonons and phonon-limited resistivity, in the DFT code (8 atoms): 1,199 s on 32 vCPUs (Intel Xeon).", "RPBE phonons and phonon-limited resistivity, in the DFT code (8 atoms): 1,049 s on 32 vCPUs (AMD EPYC).", "r²SCAN with spin–orbit coupling phonons and phonon-limited resistivity, in the DFT code (8 atoms): 11,694 s on 32 vCPUs (AMD EPYC)."]}